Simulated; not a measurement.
{"formula": "BaPd2SnSb", "space_group": "P4/nmm", "property": "Mössbauer parameters", "of": {"nucleus": "119Sn"}, "method": {"name": "r²SCAN", "program": "dft", "known_error": "In our tests its isomer shifts missed 27 measured ones by 0.12 mm/s on average, and its splittings were typically a quarter off, and too large for tin(II)."}, "notes": ["The parameters are for atoms at rest. Velocities are for the γ ray of 23.87 keV. The splitting has the sign of eQVzz, for the excited level's tabulated quadrupole moment Q of −132 mb (Stone, IAEA, INDC(NDS)-0833, 2021).", "The isomer shift is against CaSnO₃ or SnO₂, from the density at the nucleus by a straight line that is fitted to the measured shifts of 27 sites. How well it ranks similar crystals hasn't been tested.", "Spin–orbit coupling is left out, which can move the gradients at and beside Sn and Sb. In our tests it moved some heavy elements' by next to nothing, and Bi's in Bi₂Se₃ by over half."], "caution": "The crystal's structure or ground state is in some doubt; see the notes after the results.", "structure": {"origin_choice": 2, "cell": {"a": 4.866, "c": 10.445}, "sites": [["Ba", "2c", 0.25, 0.25, 0.2508], ["Pd", "2a", 0.75, 0.25, 0], ["Pd", "2c", 0.25, 0.25, 0.6219], ["Sn", "2c", 0.25, 0.25, 0.8873], ["Sb", "2b", 0.75, 0.25, 0.5]], "relaxed_in": "r²SCAN", "starting_structure": "a calculated one from the Open Quantum Materials Database"}, "values": {"sites": {"Sn": {"isomer_shift_mm_per_s": 1.91, "quadrupole_splitting_mm_per_s": 0.25, "Vzz_1e21_V_per_m2": -3.03, "asymmetry": 0, "Vzz_axis": "along c (towards a neighbouring Pd)"}}}, "ground_state": {"method": "r²SCAN", "program": "dft", "energy_above_hull_meV_per_atom": 40, "magnetic_order": "none"}, "notes_on_the_results": {"notes": ["At Sn, a coarser mesh of k-points changes the quadrupole splitting by 0.02 mm/s.", "By Löwdin's projections, Sn's valence shell holds 1.42 s and 2.75 p electrons, of which the p orbital along the axis of Vzz holds 0.96 electrons, and the two across it 0.89 each on average. These counts move charge from anions to cations, so they compare only between sites with like neighbours, and to about 0.03 electron. In our tests an imbalance of under 0.2 electron followed the gradient poorly. In a few test crystals an s electron was worth about +3.6 mm/s of shift, and a p electron −0.4.", "The remaining notes are on the crystal's structure and ground state.", "The crystal lies 40 meV per atom above another structure of this formula, one from OQMD in space group P2_1/m."]}, "run_times": {"this_property": ["r²SCAN single point with electric field gradients (10 atoms, 1,620 k-points): 23 s on 16 vCPUs (Intel Xeon).", "r²SCAN single point with electric field gradients (10 atoms, 726 k-points): 1.7 min on 4 vCPUs (Intel Xeon).", "r²SCAN single point (10 atoms, 384 k-points): 54 s on 4 vCPUs (Intel Xeon).", "Together these used 17 vCPU-minutes."]}}